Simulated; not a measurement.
{"formula": "C6H2PO2F5", "space_group": "P2_1", "property": "effective masses", "method": {"name": "r²SCAN+rVV10 without spin–orbit coupling or phonons, as the bare bands' conductivity masses, averaged over each edge's carriers at 300 K", "program": "The DFT code and BoltzTraP2 26.3.1"}, "notes": ["A carrier's mass is the harmonic mean over directions.", "The distance to the next band is the least at one k-point, among the states within 0.1 eV of the edge.", "Values are capped at 50 mₑ. A heavier mass is only rough, and the interpolation's noise can make it far too light.", "Coordinates of k are in the reciprocal axes of the conventional cell.", "The remaining notes are on the crystal's structure and ground state.", "In a crystal of molecules, the gap in r²SCAN+rVV10 was typically 35 to 45% narrower than by G₀W₀ in our tests."], "values": {"electron_mass_mₑ": 5.9, "electron_masses_by_direction_mₑ": {"along b": 3.4, "normal to the bc plane": 5.2, "along c": 49}, "electron_density_of_states_mass_mₑ": 9.4, "effective_density_of_conduction_states_at_300_K_per_cm3": 7.2e+20, "conduction_bottom_at": "near k = (0, 0.46, 0.35)", "distance_to_the_next_conduction_band_eV": 0.0, "hole_mass_mₑ": 5.5, "hole_masses_by_direction_mₑ": {"along a": 2.3, "along b": 9.3, "normal to the ab plane": "over 50"}, "hole_density_of_states_mass_mₑ": 6.4, "effective_density_of_valence_states_at_300_K_per_cm3": 4.1e+20, "valence_top_at": "Γ", "distance_to_the_next_valence_band_eV": 0.0}, "structure": {"cell": {"a": 5.934, "b": 5.814, "c": 10.704, "beta": 93.9}, "sites": [["C", "2a", 0.0971, 0, 0.3838], ["C", "2a", 0.1105, 0.1921, 0.7899], ["C", "2a", 0.1014, 0.6468, 0.2688], ["C", "2a", 0.116, 0.5479, 0.671], ["C", "2a", 0.216, 0.3946, 0.7565], ["C", "2a", 0.2062, 0.7979, 0.3543], ["H", "2a", 0.1, 0.2289, 0.0557], ["H", "2a", 0.472, 0.0007, 0.8872], ["P", "2a", 0.2457, 0.0184, 0.9137], ["O", "2a", 0.1363, 0.7888, 0.9229], ["O", "2a", 0.2561, 0.1721, 0.0327], ["F", "2a", 0.1966, 0.1471, 0.4644], ["F", "2a", 0.2199, 0.7426, 0.643], ["F", "2a", 0.214, 0.455, 0.244], ["F", "2a", 0.42, 0.4458, 0.8088], ["F", "2a", 0.4102, 0.7513, 0.4072]], "relaxed_in": "r²SCAN+rVV10", "starting_structure": "a calculated one from the Materials Cloud three-dimensional crystals database, as copied in the data set Massive Atomic Diversity"}, "ground_state": {"method": "r²SCAN+rVV10", "program": "dft", "energy_above_hull_meV_per_atom": 462, "magnetic_order": "none"}, "notes_on_the_results": {"notes": ["Holes, whose edge lies at Γ: 2.30 mₑ along a, 9.26 along b and 140 normal to the ab plane, with a harmonic mean of 5.46. Their density-of-states mass, with all bands and valleys, is 6.41 mₑ. At the edge's own wavevector, the next band lies 0.05 eV lower. Among the states within 0.1 eV of the edge, that vertical distance falls to zero."], "on_the_method": {"known_error": "We have no test on crystals of molecules or on bands as narrow as its electrons' and holes', whose masses depend strongly on the functional, and whose real carriers often hop as small polarons."}}, "run_times": {"this_property": ["r²SCAN+rVV10 single point with band energies, 6 runs (32 atoms, 36 k-points): from 10 s (bands at 1 k-point) to 52 s (bands at 320 k-points) on 16 vCPUs, summing to 3.2 min.", "BoltzTraP2, band interpolation and Boltzmann transport (32 atoms, 6 bands, 395 irreducible k-points): 4 s on 4 vCPUs (AMD EPYC).", "Together these used 52 vCPU-minutes."]}}